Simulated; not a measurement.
{"material": "amorphous Be₀.₇Si₀.₃O₁.₃ on GaN", "family": "amorphous insulators on GaN and silicon carbide", "design": {"channel": "GaN", "host": "Be", "guest": "Si", "share": 0.3, "nitrogen": 0}, "what": "one cell of amorphous Be₀.₇Si₀.₃O₁.₃", "formula": "Be42O78Si18", "method": "Quenched from the melt with the learned potential PET-MAD, which also gave the vibrations, and relaxed with its cell in r²SCAN (our DFT code). The gap with vibrations is from one snapshot, so its difference from the gap at rest is noisy. A gap is at Γ. It passes over one filled level for every 20 anions, and up to as many empty ones that are spread over fewer than ten atoms. The optical permittivity is from r²SCAN in VASP.", "check_against_measurements": {"summary": "Barriers for holes were compared with 18 photoemission values from three groups, mostly of simple oxides on GaN. A change of insulator within one group's values was 0.63 eV off, against 1.03 eV for predicting no change, but among the metal oxides alone it was hardly better than predicting no change. Barriers for electrons failed the same check (1.6 eV off, no better than no change), and oxynitrides, the interface's own dipole and the other properties are unchecked.", "properties": {"barrier for holes": {"bar": "missed, with an error in a change of 0.63 eV, where 0.5 was allowed and predicting no change gives 1.03", "least_change_taken_as_resolved": "0.65 eV"}}, "failed": {"barrier for electrons": "an error in a change of 1.63 eV, against a bar of 0.50 and 1.60 for predicting no change"}}, "known_limit": "Against 12 measured cases on GaN and SiC, ten of this method's conduction edges were within about 0.8 eV, as often high as low. MgO's was about 3 eV too low, and that of an oxide of Al and Ti 1.5 eV too high. So a change in the barrier for electrons between insulators was no better than predicting none.", "caveats": ["By our own rule, a cell is partly crystallised if its cations' strongest Bragg peak is over half a perfect crystal's. Glassy ones have 0.15 to 0.4 of it, and some lie between.", "The hybrid's gaps of these glasses can miss those of real films by about 2 eV either way. Silica's is 9.9 eV against a measured 8.9 (Afanas'ev and Stesmans, 2000), and MgO's barriers on GaN are 2.3 eV for holes and 0.1 for electrons, against a measured 1.2 and 2.8 (Supardan and colleagues, 2019)."], "quench_ps": 14.7, "partly_crystallised": false, "density_g_cm3": 2.313, "optical_permittivity_zz": 2.403, "gap_ev": {"r2scan": 5.244, "hse06": 6.396, "dielectric_dependent_pbe0": 8.826, "dielectric_dependent_pbe0_with_vibrations": 8.657}, "cations": {"Be": {"anions_around": 3.452, "median_bond_angstrom": 1.584}, "Si": {"anions_around": 4.056, "median_bond_angstrom": 1.627}}, "largest_force_left_ev_angstrom": 0.05, "structure_from_learned_potential": {"lattice_angstrom": [[11.534, 0.0, 0.0], [0.0, 11.534, 0.0], [0.0, 0.0, 11.534]], "sites_fractional": [["O", 0.7104, 0.9142, 0.9881], ["Be", 0.6913, 0.4709, 0.4075], ["Be", 0.7789, 0.8392, 0.4812], ["Be", 0.373, 0.2465, 0.7806], ["O", 0.001, 0.4358, 0.2725], ["O", 0.1977, 0.5456, 0.7793], ["Be", 0.5551, 0.1529, 0.4439], ["Be", 0.0302, 0.8907, 0.0806], ["O", 0.814, 0.1653, 0.4769], ["Si", 0.7462, 0.4645, 0.1403], ["O", 0.2567, 0.6135, 0.0204], ["O", 0.1381, 0.0209, 0.758], ["Si", 0.3502, 0.2746, 0.422], ["Be", 0.0287, 0.3872, 0.6188], ["O", 0.0622, 0.7101, 0.4901], ["Be", 0.9942, 0.8183, 0.8655], ["O", 0.8624, 0.2867, 0.7385], ["Si", 0.3661, 0.6896, 0.9804], ["O", 0.7732, 0.4023, 0.4885], ["Be", 0.8919, 0.4561, 0.518], ["O", 0.4074, 0.3469, 0.5232], ["O", 0.4881, 0.6229, 0.0032], ["O", 0.7171, 0.874, 0.7455], ["Be", 0.2396, 0.2455, 0.9736], ["O", 0.7051, 0.7222, 0.0838], ["Si", 0.2146, 0.6841, 0.7893], ["O", 0.6244, 0.054, 0.3821], ["Be", 0.7412, 0.2755, 0.4873], ["Si", 0.6039, 0.3975, 0.7813], ["Be", 0.6089, 0.6414, 0.0668], ["Be", 0.4333, 0.0797, 0.868], ["Be", 0.8752, 0.888, 0.2696], ["O", 0.3266, 0.0085, 0.5796], ["O", 0.8751, 0.803, 0.3749], ["O", 0.1165, 0.92, 0.5752], ["O", 0.1366, 0.6318, 0.278], ["O", 0.5308, 0.4307, 0.6678], ["O", 0.3765, 0.221, 0.9146], ["O", 0.8516, 0.5351, 0.0911], ["Si", 0.592, 0.9255, 0.339], ["Be", 0.3229, 0.8177, 0.3626], ["O", 0.1001, 0.7785, 0.0993], ["O", 0.8374, 0.7442, 0.5742], ["Si", 0.7717, 0.2109, 0.146], ["Be", 0.3361, 0.6819, 0.5702], ["Si", 0.0767, 0.0507, 0.8818], ["O", 0.2154, 0.4439, 0.1646], ["Be", 0.706, 0.9706, 0.6483], ["Be", 0.1938, 0.104, 0.0939], ["O", 0.0778, 0.0231, 0.174], ["O", 0.2289, 0.7367, 0.6602], ["Si", 0.6057, 0.1239, 0.7446], ["Be", 0.7668, 0.1138, 0.3617], ["O", 0.9521, 0.0833, 0.64], ["O", 0.0667, 0.5494, 0.0552], ["O", 0.3757, 0.8067, 0.0569], ["Be", 0.4859, 0.5782, 0.5283], ["Be", 0.1599, 0.6736, 0.4002], ["Be", 0.9466, 0.5142, 0.003], ["O", 0.8851, 0.7638, 0.9319], ["Be", 0.1887, 0.4889, 0.0329], ["Si", 0.8837, 0.1507, 0.7447], ["Be", 0.439, 0.0508, 0.6333], ["O", 0.0028, 0.3717, 0.4906], ["Be", 0.3192, 0.0533, 0.4517], ["O", 0.1036, 0.3438, 0.7166], ["O", 0.9348, 0.4593, 0.8844], ["O", 0.9076, 0.1713, 0.1286], ["Be", 0.8916, 0.5029, 0.3099], ["O", 0.3546, 0.9837, 0.9075], ["O", 0.6507, 0.8276, 0.4249], ["Be", 0.1549, 0.1575, 0.3767], ["O", 0.5782, 0.0394, 0.8567], ["O", 0.5704, 0.4991, 0.4567], ["Be", 0.6724, 0.9336, 0.8554], ["Be", 0.512, 0.4845, 0.0263], ["O", 0.7274, 0.4612, 0.7862], ["Be", 0.2088, 0.9848, 0.6445], ["Be", 0.5443, 0.3789, 0.528], ["O", 0.419, 0.3861, 0.0776], ["O", 0.4192, 0.1457, 0.4282], ["O", 0.1566, 0.1333, 0.9636], ["Si", 0.9745, 0.1048, 0.232], ["O", 0.4991, 0.9956, 0.0775], ["O", 0.0403, 0.9339, 0.9506], ["O", 0.6079, 0.2606, 0.4958], ["O", 0.0381, 0.197, 0.3204], ["Be", 0.8386, 0.8232, 0.6938], ["O", 0.7575, 0.4781, 0.282], ["Be", 0.1537, 0.7927, 0.5584], ["O", 0.2809, 0.0054, 0.1262], ["O", 0.2696, 0.7369, 0.4549], ["O", 0.2037, 0.3773, 0.9335], ["O", 0.3609, 0.5496, 0.5794], ["Si", 0.8057, 0.8022, 0.0355], ["Be", 0.2122, 0.9692, 0.244], ["O", 0.3423, 0.715, 0.845], ["O", 0.6185, 0.2576, 0.7767], ["Si", 0.636, 0.9886, 0.0889], ["Be", 0.3865, 0.431, 0.6328], ["Be", 0.0974, 0.5156, 0.2079], ["O", 0.1089, 0.7273, 0.8731], ["O", 0.7458, 0.3336, 0.0873], ["O", 0.2347, 0.8397, 0.269], ["Si", 0.9235, 0.7038, 0.4688], ["Be", 0.8626, 0.0655, 0.5415], ["O", 0.4356, 0.1384, 0.7345], ["O", 0.8799, 0.0227, 0.3026], ["O", 0.3239, 0.3609, 0.7394], ["O", 0.6189, 0.5134, 0.106], ["O", 0.2234, 0.0451, 0.3586], ["O", 0.6524, 0.9181, 0.2121], ["Si", 0.3724, 0.9453, 0.0386], ["O", 0.476, 0.7128, 0.547], ["Si", 0.3149, 0.3472, 0.1691], ["Si", 0.1975, 0.408, 0.7928], ["O", 0.9247, 0.4782, 0.6535], ["Be", 0.4442, 0.3252, 0.9615], ["Be", 0.1614, 0.7451, 0.2097], ["O", 0.9536, 0.1181, 0.8601], ["O", 0.751, 0.0929, 0.7303], ["O", 0.5772, 0.0389, 0.6278], ["Be", 0.1187, 0.6763, 0.0108], ["O", 0.374, 0.3279, 0.2937], ["O", 0.7437, 0.2153, 0.2797], ["Be", 0.0271, 0.959, 0.672], ["O", 0.5297, 0.4121, 0.9037], ["Be", 0.0215, 0.3382, 0.3648], ["O", 0.4582, 0.8741, 0.3679], ["Be", 0.5275, 0.7901, 0.4643], ["O", 0.8957, 0.5739, 0.4268], ["O", 0.889, 0.8655, 0.1355], ["O", 0.6898, 0.1153, 0.0824], ["O", 0.7915, 0.954, 0.5469], ["O", 0.2549, 0.231, 0.1146], ["O", 0.2158, 0.2515, 0.4423], ["O", 0.9566, 0.8645, 0.7402], ["Si", 0.8653, 0.4264, 0.7718]]}, "structure_after_r2scan": {"lattice_angstrom": [[11.407, -0.017, 0.162], [-0.017, 11.658, -0.111], [0.162, -0.111, 11.514]], "sites_fractional": [["O", 0.7115, 0.9167, 0.9861], ["Be", 0.694, 0.4684, 0.4111], ["Be", 0.7802, 0.8424, 0.4793], ["Be", 0.3732, 0.2462, 0.783], ["O", 0.9973, 0.4352, 0.2695], ["O", 0.1952, 0.5421, 0.7805], ["Be", 0.5563, 0.1583, 0.4398], ["Be", 0.0283, 0.8889, 0.0769], ["O", 0.8184, 0.1665, 0.4783], ["Si", 0.7419, 0.465, 0.1427], ["O", 0.256, 0.6131, 0.0183], ["O", 0.1405, 0.0201, 0.7562], ["Si", 0.3461, 0.275, 0.4273], ["Be", 0.0339, 0.3878, 0.6158], ["O", 0.0611, 0.7092, 0.4914], ["Be", 0.995, 0.8166, 0.8624], ["O", 0.8672, 0.2849, 0.7391], ["Si", 0.3675, 0.6871, 0.976], ["O", 0.7789, 0.4014, 0.4873], ["Be", 0.8963, 0.4579, 0.5189], ["O", 0.4066, 0.3473, 0.5263], ["O", 0.4876, 0.6191, 0.0019], ["O", 0.7177, 0.8774, 0.7435], ["Be", 0.2346, 0.2456, 0.9762], ["O", 0.6988, 0.726, 0.0816], ["Si", 0.2158, 0.6791, 0.7873], ["O", 0.626, 0.0541, 0.3863], ["Be", 0.7452, 0.2759, 0.4883], ["Si", 0.6044, 0.3958, 0.783], ["Be", 0.6074, 0.6397, 0.0655], ["Be", 0.4333, 0.0797, 0.8675], ["Be", 0.877, 0.8893, 0.2679], ["O", 0.3308, 0.0101, 0.5745], ["O", 0.88, 0.8037, 0.3718], ["O", 0.1213, 0.9162, 0.573], ["O", 0.132, 0.6352, 0.2753], ["O", 0.5323, 0.43, 0.6718], ["O", 0.3749, 0.2213, 0.9168], ["O", 0.8461, 0.5363, 0.0893], ["Si", 0.5927, 0.9276, 0.3403], ["Be", 0.3229, 0.8166, 0.362], ["O", 0.1003, 0.7805, 0.0989], ["O", 0.8338, 0.7482, 0.5718], ["Si", 0.7699, 0.2126, 0.1506], ["Be", 0.3358, 0.6783, 0.567], ["Si", 0.0767, 0.0492, 0.8815], ["O", 0.2119, 0.4463, 0.1634], ["Be", 0.709, 0.9717, 0.6466], ["Be", 0.1908, 0.1017, 0.0949], ["O", 0.0774, 0.0263, 0.1725], ["O", 0.2279, 0.732, 0.6588], ["Si", 0.6079, 0.1246, 0.7441], ["Be", 0.7675, 0.1133, 0.3646], ["O", 0.9577, 0.0818, 0.6375], ["O", 0.0641, 0.5513, 0.056], ["O", 0.3767, 0.8066, 0.0485], ["Be", 0.4879, 0.5778, 0.5297], ["Be", 0.159, 0.6732, 0.3979], ["Be", 0.9457, 0.5138, 0.0031], ["O", 0.8834, 0.7629, 0.9282], ["Be", 0.187, 0.4895, 0.0322], ["Si", 0.8879, 0.1503, 0.7441], ["Be", 0.4416, 0.0501, 0.6329], ["O", 0.0104, 0.3785, 0.4868], ["Be", 0.3201, 0.058, 0.4488], ["O", 0.1051, 0.3422, 0.7131], ["O", 0.9383, 0.4561, 0.8851], ["O", 0.9081, 0.1754, 0.1319], ["Be", 0.8884, 0.502, 0.3114], ["O", 0.3552, 0.9829, 0.905], ["O", 0.6524, 0.8308, 0.4226], ["Be", 0.1517, 0.1565, 0.383], ["O", 0.5785, 0.0437, 0.8576], ["O", 0.5725, 0.4959, 0.461], ["Be", 0.6726, 0.9378, 0.8546], ["Be", 0.5091, 0.4832, 0.0298], ["O", 0.7294, 0.4583, 0.7895], ["Be", 0.2121, 0.9846, 0.6404], ["Be", 0.5453, 0.3779, 0.5314], ["O", 0.4176, 0.3838, 0.0828], ["O", 0.4207, 0.1506, 0.4219], ["O", 0.1552, 0.1316, 0.9646], ["Si", 0.9744, 0.1081, 0.2322], ["O", 0.4989, 0.9944, 0.076], ["O", 0.0402, 0.9328, 0.9484], ["O", 0.6102, 0.2614, 0.499], ["O", 0.039, 0.1999, 0.321], ["Be", 0.8383, 0.8228, 0.6943], ["O", 0.7542, 0.4792, 0.2839], ["Be", 0.153, 0.7889, 0.5605], ["O", 0.2802, 0.0046, 0.1245], ["O", 0.2717, 0.7306, 0.4505], ["O", 0.1985, 0.376, 0.9348], ["O", 0.3628, 0.5492, 0.5856], ["Si", 0.8022, 0.8039, 0.033], ["Be", 0.2142, 0.9692, 0.2447], ["O", 0.3459, 0.7073, 0.8399], ["O", 0.6186, 0.2577, 0.7746], ["Si", 0.6364, 0.9907, 0.0896], ["Be", 0.3879, 0.4318, 0.6374], ["Be", 0.0932, 0.5183, 0.206], ["O", 0.1098, 0.726, 0.8733], ["O", 0.742, 0.3333, 0.0934], ["O", 0.2343, 0.8408, 0.2703], ["Si", 0.9225, 0.7055, 0.4659], ["Be", 0.867, 0.0675, 0.5398], ["O", 0.4347, 0.1377, 0.7349], ["O", 0.8786, 0.0243, 0.3016], ["O", 0.3253, 0.3598, 0.7435], ["O", 0.6146, 0.5148, 0.1101], ["O", 0.2229, 0.047, 0.3577], ["O", 0.6518, 0.9216, 0.211], ["Si", 0.373, 0.944, 0.0345], ["O", 0.477, 0.7108, 0.5418], ["Si", 0.3079, 0.3475, 0.1725], ["Si", 0.1952, 0.406, 0.7941], ["O", 0.9275, 0.4769, 0.6549], ["Be", 0.4446, 0.3221, 0.9661], ["Be", 0.159, 0.748, 0.2094], ["O", 0.9533, 0.1162, 0.8599], ["O", 0.7541, 0.094, 0.7296], ["O", 0.5804, 0.0376, 0.6285], ["Be", 0.1181, 0.6764, 0.0106], ["O", 0.359, 0.3321, 0.2997], ["O", 0.7408, 0.2149, 0.2855], ["Be", 0.029, 0.9572, 0.6702], ["O", 0.5298, 0.4092, 0.9076], ["Be", 0.02, 0.3399, 0.3605], ["O", 0.458, 0.8739, 0.3687], ["Be", 0.5275, 0.7906, 0.4613], ["O", 0.8936, 0.5757, 0.4269], ["O", 0.8864, 0.8663, 0.1327], ["O", 0.6899, 0.1167, 0.0854], ["O", 0.7956, 0.957, 0.5425], ["O", 0.2489, 0.2315, 0.1173], ["O", 0.2138, 0.2422, 0.4584], ["O", 0.9585, 0.8625, 0.7378], ["Si", 0.8686, 0.4234, 0.7733]]}, "run_times": ["r²SCAN and HSE06 on the channel's crystal in our DFT code (4 atoms): 11 s on 16 vCPUs (Intel Xeon).", "melt, quench and vibrations of the glass with PET-MAD, 6 runs (138 atoms): 3,272 to 3,628 s each on 4 vCPUs (AMD EPYC).", "r²SCAN relaxation of the glass in our DFT code, 6 runs (138 atoms): 117 to 315 s each on 16 vCPUs (AMD EPYC).", "levels of the glass in our DFT code, once with HSE06 and twice with dielectric-dependent PBE0, 6 runs (138 atoms): 166 to 280 s each on 16 vCPUs (AMD EPYC, Intel Xeon).", "melt and quench of the insulator on the channel with PET-MAD, 10 runs (315 atoms): 1,705 to 2,707 s each on 16 vCPUs (AMD EPYC).", "r²SCAN relaxation of the stack in our DFT code, 10 runs (405 atoms): 248 to 1,138 s each on 16 vCPUs (AMD EPYC, Intel Xeon)."]}